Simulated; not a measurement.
{"formula": "HgIn4As4Se", "space_group": "R3m", "property": "point defect", "of": {"defect": "Dy on Hg's site"}, "method": {"name": "HSE06 supercell at one k-point, with the atoms held where r²SCAN+rVV10 left them after a search in PBEsol, and corrected for its size, with the 4f electrons of Dy held in the core, as many as Dy³⁺ has", "program": "VASP 6.6.1, with our DFT code for the band gap and the permittivities, and pydefect 0.10.1 for the correction", "known_error": "This sort of defect wasn't checked systematically, but donors' levels deeper than 0.1 eV were 0.3 eV from measured ones on average, and anion vacancies' 0.5 eV; any level at which the 4f shell of Dy gains or loses an electron is missing, and so is any charge that needs one; those tests had no host whose gap r²SCAN closes."}, "notes": ["Charges from +1 to −1 were calculated, in a supercell of 70 atoms whose images lie 11.4 Å apart. There, at one mean-value k-point, away from Γ, VASP relaxed twelve defect structures with PBEsol, and then, with r²SCAN+rVV10, the best at each charge that the defect held. A relaxation stops, often at its first step in the second functional, once it is predicted to gain under 4 meV more in the first or 8 meV in the second, and that gain is counted. One that runs out of steps may have up to 50 meV left. The size correction (after Kumagai and Oba) uses a static permittivity of 14.5 to 15.3 by axis, from our DFT code's perturbation theory with r²SCAN. That functional gives this crystal next to no gap, so the permittivity is a rough one, from a coarse k-mesh that avoids the points of high symmetry.", "The 4f electrons of Dy are held in the core, so any band edge, level or trapping that they would bring is left out.", "A shallow level's depth isn't the hybrid's own, since the model takes its mass and permittivity from the study in r²SCAN."], "caution": "Some of these results are doubtful; see the notes after them.", "values": {"host_band_gap_eV": 0.3, "stable_charges": [1, 0], "transition_levels": [{"charges": "+1/0", "above_valence_band_eV": 0.3, "below_conduction_band_eV": 0.0, "kind": "shallow donor"}]}, "structure": {"cell": {"a": 4.304, "c": 52.931}, "sites": [["Hg", "3a", 0, 0, 0], ["In", "3a", 0, 0, 0.1972], ["In", "3a", 0, 0, 0.3978], ["In", "3a", 0, 0, 0.5965], ["In", "3a", 0, 0, 0.7975], ["As", "3a", 0, 0, 0.0483], ["As", "3a", 0, 0, 0.2471], ["As", "3a", 0, 0, 0.4477], ["As", "3a", 0, 0, 0.8474], ["Se", "3a", 0, 0, 0.6458]], "relaxed_in": "r²SCAN+rVV10", "starting_structure": "a calculated one, made by putting other elements into a structure from the Materials Project or the Crystallography Open Database and relaxing it with the learned potential PET-OMat"}, "ground_state": {"method": "r²SCAN+rVV10", "program": "our DFT code", "energy_above_hull_meV_per_atom": 10, "magnetic_order": "none"}, "notes_on_the_results": {"notes": ["VASP then ran HSE06 on two of the defect's structures and on the perfect cell, with the atoms held. Those are the states that were stable in r²SCAN or might become so, and the hybrid hasn't tested any other charge. The valence-band top is the perfect cell's highest level, moved by r²SCAN's step from its k-point to the true top, and the gap of 0.3 eV is HSE06's by our DFT code. Spin–orbit coupling is left out, and may narrow that gap by up to a few tenths of an eV.", "As the Fermi level rises through the gap, the defect's charge goes from +1 to 0. (+1/0) is shallow: no deeper state of its electron was found, and a hydrogen-like model with a calculated band mass of 0.049 free-electron masses binds it by under 0.01 eV. No negative state was found to be stable in the gap.", "Counting from the valence-band top, the study from r²SCAN+rVV10's energies, in the same gap, has (+1/0) shallow, under 0.01 eV from the conduction-band bottom by a hydrogen-like model.", "At a charge of +1, it has 3 Se at 2.73 Å and 1 As at 2.76 Å, where Hg had 1 As at 2.56 Å and 3 Se at 2.72 Å, and lies 0.3 Å off the site.", "In HSE06 some of the charge is in a band at a charge of 0, so that state is left out.", "These further numbers aren't settled. A state at a charge of 0 isn't counted, since some of the charge is in a band. If it is counted, then by HSE06's own states, at +1 and 0, (+1/0) lies 1.34 eV inside the conduction band. The energy of so spread an electron depends on the cell. At its one k-point, the perfect crystal's lowest empty level lies 1.52 eV above the conduction-band bottom, and the electron gains up to 0.07 eV by exchange with itself.", "With so narrow a gap in r²SCAN the bands are far from parabolic, so the band mass is rough, and so is a shallow level's depth. Only the nearest neighbours are listed, so longer bonds may be left out.", "In r²SCAN+rVV10 the crystal's bands meet or nearly do, so its step to the valence-band top is rough.", "The remaining notes are on the crystal's structure and ground state.", "The ground state's bands, in r²SCAN+rVV10, touch or overlap only slightly, and that functional can close a real gap."]}, "run_times": {"this_property": ["Our DFT code, r²SCAN single point, 2 runs (10 atoms): 14 s (49 k-points) and 35 s (361 k-points) on 4 vCPUs (AMD EPYC).", "Our DFT code, r²SCAN single point with band energies, 2 runs (10 atoms, 196 k-points): 16 s (bands at 88 k-points) and 42 s (bands at 280 k-points) on 16 vCPUs (AMD EPYC).", "Our DFT code, r²SCAN single point with band energies (10 atoms, 196 k-points, bands at 3 k-points): 23 s on 4 vCPUs (AMD EPYC).", "Our DFT code, HSE06 single point (10 atoms, 64 k-points): 71 s on 16 vCPUs (AMD EPYC).", "Our DFT code, HSE06 single point with band energies, 2 runs (10 atoms, 64 k-points, bands at 3 k-points): 86 s to 1.9 min each on 16 vCPUs (AMD EPYC).", "Our DFT code, r²SCAN single point with band energies (10 atoms, 100 k-points, bands at 4 k-points): 10 s on 4 vCPUs (AMD EPYC).", "Our DFT code, r²SCAN DFPT permittivity and Born charges with their ground state (10 atoms, 25 k-points): 10 min on 4 vCPUs (Intel Xeon Platinum 8488C).", "Our DFT code, r²SCAN DFPT Γ-point phonons with their ground state (10 atoms, 25 k-points): 34 min on 4 vCPUs (AMD EPYC).", "pydefect, finite-size charge corrections, 12 runs: 2 to 4 s each on 4 vCPUs, summing to 34 s.", "Its runs, timed or not, include those on the perfect crystal, and the semilocal search for the defect's structures."]}}